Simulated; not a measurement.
{"formula": "HfIrBi", "space_group": "F-43m", "property": "Seebeck coefficient against doping and temperature", "of": {"carriers": "electrons"}, "method": {"name": "Boltzmann equation at a constant relaxation time, on HSE06's bands with spin–orbit coupling, as our own script fitted them to its levels and r²SCAN's", "program": "The DFT code and BoltzTraP2 26.3.1", "known_error": "In our tests on five undoped semimetals at 300 K, it had the wrong sign in two, and missed the measured coefficients by 8 to 79 μV/K, while it gave another, Fe₂VAl, a false gap of about 1 eV. In later tests with the DFT code on ScAs and WSi₂, whose bands overlap by over 1 eV, it had the right signs, and missed their small coefficients by up to 7 μV/K. In our tests on 16 doped crystals with gaps under 1 eV in r²SCAN, it missed 66 measured coefficients by 20 μV/K in the median, and nine in ten by under 70."}, "notes": ["BoltzTraP2 interpolated the bands from 82 k-points that symmetry leaves distinct, and misses further points near the edges by about 2 meV.", "The undoped values hang on the gap, and the coefficient above all on the assumption that electrons and holes have the same relaxation time.", "Each mass is that of one parabolic band with as many electrons and the same conductivity or Seebeck coefficient. Those are of the electrons alone, and count the undoped crystal's own among them.", "While one sign of carrier conducts, the coefficient depends on how the relaxation time changes with energy, and not on its length. The second set of values has scattering in proportion to the density of states, which in doped crystals missed measurements by more, nearly always falling short, and sometimes had the wrong sign.", "Doping only moves the Fermi level in the static crystal's bands, which is crude at 10²¹ per cm³. Phonon drag and polarons are left out, and whether the crystal can be so doped or so heated isn't calculated."], "caution": "Some of these results are doubtful; see the notes after them.", "values": {"net_doping_per_cm3": [1e+18, 1e+19, 1e+20, 1e+21], "seebeck_coefficient_microvolt_per_K": {"300 K": [-73, -58, null, null], "600 K": [-53, -93, -55, null], "900 K": [-38, -74, -81, null]}, "seebeck_coefficient_with_scattering_by_density_of_states_microvolt_per_K": {"300 K": [-18, -1, null, null], "600 K": [-27, -10, -1, null], "900 K": [-30, -21, -2, null]}, "conductivity_over_relaxation_time_1e18_per_ohm_m_s": {"300 K": [0.59, 2.0, null, null], "600 K": [1.4, 2.1, 9.6, null], "900 K": [2.5, 2.9, 9.3, null]}, "undoped_seebeck_coefficient_microvolt_per_K": {"300 K": -49, "600 K": -43, "900 K": -33}, "undoped_seebeck_coefficient_with_scattering_by_density_of_states_microvolt_per_K": {"300 K": -30, "600 K": -29, "900 K": -31}, "undoped_conductivity_over_relaxation_time_1e18_per_ohm_m_s": {"300 K": 0.49, "600 K": 1.3, "900 K": 2.5}, "undoped_carriers_of_each_sign_per_cm3": {"300 K": 1.1e+18, "600 K": 4.9e+18, "900 K": 1.2e+19}, "fermi_level_above_the_conduction_band_bottom_eV": {"300 K": [0.09, 0.22, null, null], "600 K": [0.13, 0.2, 0.5, null], "900 K": [0.17, 0.21, 0.48, null]}, "conductivity_mass_in_electron_masses": {"300 K": [0.08, 0.14, null, null], "600 K": [0.13, 0.16, 0.29, null], "900 K": [0.18, 0.19, 0.3, null]}, "seebeck_mass_in_electron_masses": {"300 K": [0.052, 0.092, null, null], "600 K": [0.084, 0.1, 0.2, null], "900 K": [0.12, 0.13, 0.21, null]}, "highest_power_factor_over_relaxation_time_1e10_W_per_m_K2_s": {"300 K": 0.74, "600 K": 2.9, "900 K": 6.1}, "doping_at_that_power_factor_per_cm3": {"300 K": 9e+19, "600 K": 1e+20, "900 K": 1e+20}, "seebeck_coefficient_at_that_power_factor_microvolt_per_K": {"300 K": -28, "600 K": -55, "900 K": -79}, "gap_of_these_bands_eV": 0.0}, "structure": {"cell": {"a": 6.417}, "sites": [["Hf", "4a", 0, 0, 0], ["Ir", "4c", 0.25, 0.25, 0.25], ["Bi", "4b", 0.5, 0.5, 0.5]], "relaxed_in": "r²SCAN", "starting_structure": "a calculated one from the Alexandria database"}, "ground_state": {"method": "r²SCAN", "program": "dft", "energy_above_hull_meV_per_atom": 0, "magnetic_order": "none"}, "notes_on_the_results": {"notes": ["The bands are r²SCAN's, corrected by a fit to HSE06's own levels at 65 k-points. Near the edges the fit misses a point that is left out of it by about 10 meV, on average.", "The bands have next to no gap or overlap, against next to no gap or overlap in r²SCAN with spin–orbit coupling. A narrow gap or an overlap can change much with the method, and these results with it.", "Within 0.3 eV of their bottom, the conduction bands have minima at Γ (one valley).", "If the real crystal has a gap, even HSE06 may leave it too narrow or closed, since the structure was relaxed without one, which can move the bonds that set it.", "The undoped crystal's own electrons and holes change the coefficient by 10 μV/K or more up to 10¹⁸ per cm³ at 300 K, up to 10¹⁹ at 600 K and up to 10¹⁹ at 900 K, and the second set's often at heavier doping and lower temperature too. Those values hang on the gap, and on giving electrons and holes the same relaxation time.", "A null Seebeck coefficient at one doping is where the Fermi level would lie over 0.5 eV beyond the gap, which wasn't calculated.", "The highest power factor is sought among the dopings of 10¹⁷ to 10²¹ per cm³ that give the coefficient the carriers' own sign, and leave the Fermi level within 0.5 eV of the gap. At 300, 600 and 900 K it is still rising at one of those limits. At 300, 600 and 900 K its coefficient is under 100 μV/K in size, so the carriers' own conduction of heat would leave a poor thermoelectric.", "The remaining notes are on the crystal's structure and ground state.", "The ground state's bands, in r²SCAN, touch or overlap only slightly, and that functional can close a real gap."]}, "run_times": {"this_property": ["r²SCAN+SOC single point with band energies, 5 runs (3 atoms, 9×9×9 k-mesh): from 16 s (bands at 10 k-points) to 26 s (bands at 47 k-points) on 4 vCPUs (Intel Xeon), summing to 97 s.", "Gaussian-process model of a hybrid's correction to the bands, 4 runs: 1 to 2 s each on 4 vCPUs (Intel Xeon), summing to 5 s.", "HSE06+SOC single point with band energies, 3 runs (3 atoms, 5×5×5 k-mesh, light settings): from 21 s (bands at 17 k-points) to 31 s (bands at 21 k-points) on 16 vCPUs, summing to 73 s.", "BoltzTraP2, band interpolation and Boltzmann transport (3 atoms, 8 bands, 82 irreducible k-points): 11 s on 4 vCPUs (Intel Xeon).", "BoltzTraP2, band interpolation and search for valleys (3 atoms, 8 bands, 82 irreducible k-points): 10 s on 4 vCPUs (Intel Xeon).", "Together these used 28 vCPU-minutes."]}}